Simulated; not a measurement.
{"formula": "ZnSnO3", "space_group": "R-3", "property": "surface energy and band edges", "of": {"face": "(1 0 -1 4)", "termination": "O, with 2 O at 0.80 Å beneath it as cut"}, "method": {"name": "r²SCAN on a slab, with HSE06 for the band edges that are marked so", "program": "dft", "known_error": "In our tests on ten faces, ionisation energies were on average 0.4 eV off in HSE06 and 0.8 in r²SCAN, and up to 1.1 and 1.7 too low (MgO), and seven faces' affinities 0.3 and 0.4 eV off on average, and up to 0.9 and 1.2; the surface energy is untested."}, "notes": ["The band edges are the crystal's own, and leave out the face's states in the gap.", "The cut parts a slightly buckled plane of atoms, and a face that ends in the whole plane can have very different values.", "The cut breaks 14.7 Zn–O (2.03 to 2.29 Å) and 4.9 Sn–O (2.12 Å) bonds per nm², for the two new faces together.", "The slab is bare and stoichiometric. A learned potential (PET-OMat) chose its cut and starting positions, from which r²SCAN relaxed it, with its middle held. A reconstruction may have been missed.", "The values leave out spin–orbit coupling.", "The remaining notes are on the crystal's structure and ground state.", "A real form can lie above another if it is made at high pressure or temperature. DFT can also misrank two forms, as r²SCAN puts rutile above anatase, and hcp Co above bcc.", "The gap of an oxide of Zn, Cd, In or tetravalent Sn in r²SCAN is often half the real one."], "caution": "The crystal's structure or ground state is in some doubt; see the notes after the results.", "values": {"surface_energy_J_per_m2": 1.06, "ionisation_energy_eV": 7.78, "electron_affinity_eV": 5.58, "ionisation_energy_hse06_eV": 8.64, "electron_affinity_hse06_eV": 5.28, "gap_at_face_eV": 1.67, "filled_surface_states_above_valence_top_eV": 0.54, "tensile_surface_stress_averaged_over_directions_N_per_m": 2.5, "outer_atoms_move_out_from_slab_middle_A": {"O": 0.0}}, "structure": {"cell": {"a": 5.299, "c": 14.06}, "sites": [["Zn", "6c", 0, 0, 0.1352], ["Sn", "6c", 0, 0, 0.3503], ["O", "18f", 0.0074, 0.3061, 0.2519]], "relaxed_in": "r²SCAN", "starting_structure": "a calculated one from the Materials Project", "slab": {"atoms": 60, "thickness_A": 16.7, "surface_cell": {"a": 5.3, "b": 7.71, "gamma": 90.0}}}, "ground_state": {"method": "r²SCAN", "program": "dft", "energy_above_hull_meV_per_atom": 55, "magnetic_order": "none"}, "notes_on_the_results": {"notes": ["The remaining notes are on the crystal's structure and ground state.", "Another structure of this formula, one from the Materials Project in space group R3c, lies 23 meV per atom below the crystal."]}, "run_times": {"this_property": ["The learned potential PET-OMat, first guess at the structure, which DFT may not use (10 atoms): 8 s on 4 vCPUs (Intel Xeon).", "The learned potential PET-OMat, screening and relaxations of candidate slabs, 3 runs (at most 128 atoms): from 70 s (1 face) to 4.2 min (14 faces) on 16 vCPUs, summing to 6.8 min.", "r²SCAN relaxation in a fixed cell, 6 runs (cell with vacuum): from 12 s (30 atoms, 16 k-points, 3 steps) to 9.4 min (90 atoms, 8 k-points, 7 steps) on 16 vCPUs (AMD EPYC), summing to 17 min.", "r²SCAN single point, 6 runs: from 5 s (10 atoms, 96 k-points) to 26 s (40 atoms, 6 k-points, cell with vacuum) on 4 vCPUs (AMD EPYC), summing to 67 s.", "r²SCAN single point, 6 runs (cell with vacuum): from 9 s (50 atoms, 16 k-points) to 58 s (90 atoms, 8 k-points) on 16 vCPUs (AMD EPYC), summing to 3.2 min.", "r²SCAN single point with band energies, 3 runs (cell with vacuum): from 22 s (50 atoms, 16 k-points, bands at 14 k-points) to 4.6 min (90 atoms, 8 k-points, bands at 22 k-points) on 16 vCPUs (AMD EPYC), summing to 6.5 min.", "r²SCAN single point with band energies, 2 runs (10 atoms, bands at 1 k-point): 3 s (98 k-points) and 3 s (4×4×4 k-mesh) on 4 vCPUs (AMD EPYC).", "HSE06 single point with band energies (10 atoms, 98 k-points, bands at 1 k-point): 17 s on 16 vCPUs (AMD EPYC).", "HSE06 single point, 3 runs (cell with vacuum): from 69 s (30 atoms, 9 k-points) to 62 min (60 atoms, 6 k-points) on 16 vCPUs (AMD EPYC), summing to 67 min.", "Together these used 27 vCPU-hours.", "These runs were for 3 cuts of its faces together."]}}